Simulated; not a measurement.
{"formula": "PdPtCu3", "space_group": "C2/m", "property": "plasma frequency and Fermi velocity", "method": {"name": "r²SCAN", "program": "The DFT code and BoltzTraP2 26.3.1", "known_error": "In our tests on 28 metals, its plasma frequencies missed the measured ones by 13% in the median and were mostly too high, most of all in the magnets Fe and FeSn, at 1.7 and 2.6 times the measured."}, "notes": ["BoltzTraP2 interpolated the bands from 3302 irreducible k-points. The sums over the Fermi surface are at 300 K, without spin–orbit coupling. The plasma frequency is Drude's, unscreened. All electrons are taken to have one mean free path λ, which isn't calculated. Correlations that make electrons heavier are left out."], "values": {"plasma_frequency_eV": 5.52, "rms_fermi_velocity_1e5_m_per_s": 6.08, "resistivity_times_mean_free_path_1e-16_ohm_m2": 10.8, "lowest_plasma_frequency_eV": 4.99, "highest_plasma_frequency_eV": 5.97, "resistivity_times_mean_free_path_along_best_axis_1e-16_ohm_m2": 10.0, "resistivity_times_mean_free_path_along_worst_axis_1e-16_ohm_m2": 11.9}, "structure": {"cell": {"a": 13.175, "b": 3.815, "c": 5.237, "beta": 98.15}, "sites": [["Pd", "4i", 0.1005, 0, 0.0333], ["Pt", "4i", 0.3002, 0, 0.6545], ["Cu", "4i", 0.0954, 0, 0.5388], ["Cu", "4i", 0.3029, 0, 0.1578], ["Cu", "4i", 0.4997, 0, 0.2579]], "relaxed_in": "r²SCAN", "starting_structure": "a calculated one from the Alexandria database"}, "ground_state": {"method": "r²SCAN", "program": "dft", "energy_above_hull_meV_per_atom": 26, "magnetic_order": "none"}, "notes_on_the_results": {"notes": ["The plasma frequency is 5.97 eV at 27° from [10−1], 5.56 along b and 4.99 at 20° from [101], with a root mean square of 5.52. On their own k-mesh, these sums have 0.41 states per eV and atom at the Fermi level.", "The resistivity times λ is 10.0 × 10⁻¹⁶ Ω m² at 20° from [10−1], 10.6 along b and 11.9 at 27° from [101], with a harmonic mean of 10.8."]}, "run_times": {"this_property": ["r²SCAN single point with band energies, 11 runs (10 atoms, 360 k-points): from 14 s (bands at 163 k-points) to 27 s (bands at 826 k-points) on 16 vCPUs (AMD EPYC), summing to 3.6 min.", "BoltzTraP2, band interpolation and Boltzmann transport, 3 runs (10 atoms, 7 bands): from 11 s (163 irreducible k-points) to 12 s (1,152 irreducible k-points) on 4 vCPUs (AMD EPYC), summing to 34 s.", "BoltzTraP2, band interpolation and Boltzmann transport (10 atoms, 7 bands, 3,302 irreducible k-points): 46 s on 32 vCPUs (AMD EPYC).", "Together these used 85 vCPU-minutes."]}}